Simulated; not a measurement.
{"formula": "MnAu8In2", "space_group": "Immm", "property": "Bader charges", "method": {"name": "r²SCAN, with Bader's analysis of the density", "program": "our DFT code", "known_error": "In our tests on over 100 crystals, our DFT code's and VASP's mean charges of an element differed by 0.01 e in the median, and by about 0.3 e at most, in perchlorates, where our DFT code's match a calculation with all the electrons."}, "notes": ["Sites are numbered by element in the order of the structure's list, and are given only where an element's atoms differ by 0.05 e or more.", "A Bader charge is not an oxidation state: in a salt it's usually smaller, and in an alloy it also counts how the atoms share the space.", "Our own script averages the atoms' charges, and gives any maximum of the density on a bond between two like atoms of a non-metal or metalloid to those atoms.", "Electrons between the atoms, as in an electride, count as an atom's unless the density has a maximum there.", "The values leave out spin–orbit coupling.", "The remaining notes are on the crystal's structure and ground state.", "r²SCAN can give a metal moments that are too large, or that the real one lacks, and can choose the wrong order."], "caution": "The crystal's structure or ground state is in some doubt; see the notes after the results.", "values": {"mean_charges_e": {"Mn": 1.09, "Au": -0.35, "In": 0.86}, "charges_of_unlike_sites_e": {"Au1": -0.42, "Au2": -0.34, "Au3": -0.32}, "mean_basin_volumes_Å3": {"Mn": 11.1, "Au": 20.0, "In": 17.8}}, "structure": {"cell": {"a": 4.022, "b": 8.47, "c": 12.135}, "sites": [["Mn", "2a", 0, 0, 0], ["Au", "4h", 0, 0.2647, 0.5], ["Au", "4j", 0.5, 0, 0.1729], ["Au", "8l", 0, 0.2521, 0.1626], ["In", "4i", 0, 0, 0.3576]], "relaxed_in": "r²SCAN", "starting_structure": "a calculated one from the Alexandria database"}, "ground_state": {"method": "r²SCAN", "program": "our DFT code", "energy_above_hull_meV_per_atom": 16, "magnetic_order": "ferromagnetic", "kind_of_order_is_decided_in_this_method": false}, "notes_on_the_results": {"notes": ["The remaining notes are on the crystal's structure and ground state.", "The crystal's relaxation moved far from the starting structure.", "The magnetic order is undecided, since the lowest states are too close to rank with confidence."]}, "run_times": {"this_property": ["Our DFT code, r²SCAN single point with Bader charges (11 atoms, 432 k-points, spin-polarised): 30 s on 16 vCPUs (AMD EPYC)."]}}